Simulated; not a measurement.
{"formula": "C8H3B2Br4MnO3", "space_group": "P-1", "property": "band gap", "method": {"name": "HSE06, without phonons or spin–orbit coupling, but for the values that name the coupling", "program": "dft", "known_error": ""}, "notes": ["Coordinates of k are in the reciprocal axes of the conventional cell."], "values": {"band_gap_eV": 3.89, "gap_type": "indirect", "valence_top_at": "zone-boundary point k = (0, 0.5, 0)", "conduction_bottom_at": "zone-boundary point k = (0.5, 0, 0)", "least_direct_gap_eV": 3.92, "least_direct_gap_at": "zone-boundary point k = (0.5, 0, 0)", "band_gap_with_spin_orbit_eV": 3.88}, "structure": {"cell": {"a": 6.645, "b": 10.456, "c": 11.169, "alpha": 100.11, "beta": 105.71, "gamma": 105.48}, "sites": [["Mn", "2i", 0.2121, 0.1453, 0.3102], ["H", "2i", 0.0965, 0.3863, 0.3744], ["H", "2i", 0.3295, 0.7496, 0.526], ["H", "2i", 0.4194, 0.7362, 0.7709], ["B", "2i", 0.1746, 0.3368, 0.122], ["B", "2i", 0.36, 0.3235, 0.6042], ["C", "2i", 0.0827, 0.9085, 0.7348], ["C", "2i", 0.2039, 0.0298, 0.169], ["C", "2i", 0.2274, 0.0248, 0.4043], ["C", "2i", 0.2364, 0.3544, 0.3689], ["C", "2i", 0.3027, 0.3348, 0.2573], ["C", "2i", 0.3817, 0.3245, 0.4717], ["C", "2i", 0.4594, 0.7165, 0.5785], ["C", "2i", 0.4931, 0.2903, 0.2931], ["O", "2i", 0.2056, 0.961, 0.0774], ["O", "2i", 0.2367, 0.9507, 0.4689], ["O", "2i", 0.2723, 0.9404, 0.764], ["Br", "2i", 0.1025, 0.6308, 0.9114], ["Br", "2i", 0.1305, 0.3753, 0.6506], ["Br", "2i", 0.2895, 0.3071, 0.984], ["Br", "2i", 0.435, 0.7253, 0.2709]], "relaxed_in": "r²SCAN+rVV10", "starting_structure": "a measured one from the Crystallography Open Database"}, "ground_state": {"method": "r²SCAN+rVV10", "program": "dft", "energy_above_hull_meV_per_atom": 456, "band_gap_eV": 2.98, "magnetic_order": "none"}, "notes_on_the_results": {"notes": ["The gap with spin–orbit coupling is HSE06's, less the 0.01 eV that the coupling takes from the gap in r²SCAN on this structure.", "The remaining notes are on the crystal's structure and ground state.", "Its volume ends 5% smaller than in the measured structure from which it began. The calculation leaves out thermal and zero-point expansion."]}, "run_times": {"this_property": ["HSE06 single point with band energies (42 atoms, 18 k-points, bands at 6 k-points): 53 s on 32 vCPUs (Intel Xeon).", "r²SCAN single point, 2 runs (42 atoms): 7 s (18 k-points) and 29 s (72 k-points) on 16 vCPUs.", "r²SCAN single point with band energies, 2 runs (42 atoms, 18 k-points): 24 s (bands at 14 k-points) and 25 s (bands at 80 k-points) on 16 vCPUs.", "r²SCAN+SOC single point with band energies (42 atoms, 18 k-points, with a search for the band edges over many further k-points): 48 s on 16 vCPUs (Intel Xeon).", "Together these used 64 vCPU-minutes.", "Of these, the runs added for a study of the band edges with spin–orbit coupling (methods run: r²SCAN, r²SCAN+SOC) used 35 vCPU-minutes.", "A calculation may also rest on runs that weren't added for it."]}}